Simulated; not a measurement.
{"formula": "PrB6", "space_group": "Pm-3m", "property": "relaxed structure and ground state", "method": {"name": "RPBE", "program": "our DFT code", "in_general": "The crystal is relaxed with density functional theory in our DFT code, a plane-wave PAW code, using RPBE, a GGA functional, with spin. DFT starts from a learned potential's guess (PET-MAD or PET-OMat) where that lies near the starting structure, and from the starting structure too where the guess goes far. A few collinear magnetic orders are tried wherever a moment survives, and the relaxation keeps the starting symmetry unless such an order lowers it. All this is at 0 K, for perfectly ordered crystals, without zero-point energy, spin–orbit coupling, a Hubbard U or long-range dispersion forces.", "caveats": ["Holding 4f in the core can leave false steps in formation energy against La and Lu, which keep it in the valence. We haven't measured them in RPBE. A frozen 4f shell overstates the lanthanides' contraction. In our r²SCAN tests against measured cells, insulators' volumes were typically 2% too large with Pr or Nd and 1 to 2% too small with Dy to Tm, against 0.5% too large with Y, La or Lu.", "Our PAW files hold the 4f electrons of Pr in the core, as those of a trivalent ion, so its 4f moments and levels are left out unless a method treats that shell by name."]}, "notes": ["Pr is calculated as trivalent, with its 4f electrons held in the core, so their moment and levels are left out. Its PAW file is pslibrary's, regenerated by Quantum ESPRESSO 7.5's atomic code with an added f projector that was set by agreement with VASP.", "Holding 4f in the core can leave false steps in formation energy against La and Lu, which keep it in the valence. We haven't measured them in RPBE. A frozen 4f shell overstates the lanthanides' contraction. In our r²SCAN tests against measured cells, insulators' volumes were typically 2% too large with Pr or Nd and 1 to 2% too small with Dy to Tm, against 0.5% too large with Y, La or Lu."], "structure": {"cell": {"a": 4.173}, "sites": [["Pr", "1a", 0, 0, 0], ["B", "6f", 0.1998, 0.5, 0.5]], "relaxed_in": "RPBE", "starting_structure": "a measured one from the Crystallography Open Database", "before_relaxation": {"space_group": "Pm-3m", "cell": {"a": 4.121}, "sites": [["Pr", "1a", 0, 0, 0], ["B", "6f", 0.207, 0.5, 0.5]]}}, "values": {"volume_Å3_per_atom": 10.38, "density_g_per_cm3": 4.7, "formation_energy_eV_per_atom": -0.47, "band_gap_eV": 0.0, "magnetic_order_without_4f_moments": "none"}, "measured": ["Measured at an unlisted temperature: a = 4.121 Å (Wyckoff, The Structure of Crystals, supplement to the second edition, 1935; COD 5910067). Cells that old were often given in kX units, and so may be 0.2% too short. The relaxed volume is 3.8% larger. In the measured cell, the relaxed fractional coordinates put every atom within 0.03 Å of its measured place."], "notes_on_the_results": {"notes": ["Relaxed PrB₆: space group Pm-3m, 7 atoms in the primitive cell, 10.38 Å³ per atom, 4.70 g/cm³", "Neighbours: Pr has 24 B at 3.07 Å. B has 5 B (1 at 1.67 and 4 at 1.77 Å) and 4 Pr at 3.07 Å.", "Formation energy: −0.470 eV per atom, from double hcp Pr (space group P6_3/mmc) and α-rhombohedral B (space group R-3m).", "Magnetism: no moments survive from a start with parallel spins. Pr's 4f moment is left out, since its 4f electrons are held in the core.", "Band gap (RPBE): none, so it is a metal. The density of states at the Fermi level, averaged over about 0.1 eV, is 0.11 per eV per atom."]}, "run_times": {"this_calculation": ["Our DFT code, RPBE single point, 4 runs (7 atoms): from 2 s (128 k-points, spin-polarised) to 3 s (500 k-points, spin-polarised, light settings) on 4 vCPUs (AMD EPYC), summing to 9 s.", "Our DFT code, RPBE relaxation (7 atoms, 9×9×9 k-mesh, 6 steps): 6 s on 4 vCPUs (AMD EPYC).", "Our DFT code, RPBE single point with band energies (7 atoms, 686 k-points, bands at 118 k-points): 2 s on 4 vCPUs (AMD EPYC).", "Together these used 68 vCPU-seconds."]}}